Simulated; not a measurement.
{"series": "Wet etching of Si(OH)₃–NH₂, with 4 further water molecules", "what_changes": "the etchant", "about": "These values are gathered from the members' own records, and the series may have further members that aren't given here. A pair of members is compared in the methods that have both. The methods disagree on it if two put it in opposite orders, each by more than any stated margin, and it's otherwise too close to tell if one is within that margin. Signs are counted likewise. A percentage is null where the mean size is within the margin. Agreement between methods doesn't show that they're right.", "quantities": [{"quantity": "the free-energy barrier at 25 °C, in kJ/mol, as the largest rise from the separate reactants, their complex or an intermediate", "methods_and_checks": ["Each cluster is a free molecule, whose name gives the bond that breaks after a dash, or as atoms 1 and 2 of its SMILES, and one step's rate isn't a film's etch rate. The functionals' values are def2-TZVPD single points by PySCF 2.15.1, in SMD water unless another continuum is named, on B3LYP-D4's structures, which a learned potential proposed, and with B3LYP-D4's vibrations. Any CCSD(T) is Psi4 1.11's DLPNO, with MP2's correction to the basis limit and ωB97M-V's solvation. The separate reactants are the cluster alone, and the etchant with its waters, each at 1 mol/L but for water, which is pure. Every method's barrier is along the path whose top is the lowest found by ωB97M-V, though it may start from a minimum beside that path, and every method's highest free energy is on that same path, which needn't be the lowest by the other methods. These calculations missed their check against measurements. ωB97M-V's barriers are 13 kJ/mol (17%) off on average for molecules in water, and order 49 of 53 clearly different pairs rightly, but its differences are about as far off as the measured ones are large. Against films' etch rates it's 27 kJ/mol (30%) off for Si, Ge and their compounds, and 44 (54%) too low for metals' oxides. It orders only 24 of 35 clear pairs of films rightly, and wrongly makes nitride faster than silica in dilute HF, and Ge slower than Si in H₂O₂.", {"for": ["OH⁻", "H₃O⁺ (hydrolysis)"], "about": "Water's own path also runs in such a bath, so a barrier above water's doesn't mean that this etchant slows the step."}], "members": [{"member": "water", "note": "Associative.", "ωB97M-V": 55.7, "PBE0-D3(BJ)": 47.7, "r²SCAN-D4": 34.7, "LC-ωPBE-D3(BJ)": 54.1, "CCSD(T)": 64.7, "ωB97M-V in C-PCM": 57.6}, {"member": "OH⁻", "note": "Associative.", "ωB97M-V": 47.2, "PBE0-D3(BJ)": 54.7, "r²SCAN-D4": 53.4, "LC-ωPBE-D3(BJ)": 54.2, "CCSD(T)": 51.5, "ωB97M-V in C-PCM": 47.7}, {"member": "H₃O⁺ (hydrolysis)", "note": "Associative.", "ωB97M-V": 28.1, "PBE0-D3(BJ)": 25.0, "r²SCAN-D4": 23.9, "LC-ωPBE-D3(BJ)": 30.3, "CCSD(T)": 33.5, "ωB97M-V in C-PCM": 27.8}, {"member": "HF", "note": "Associative.", "ωB97M-V": 15.7, "PBE0-D3(BJ)": 19.5, "r²SCAN-D4": 15.8, "LC-ωPBE-D3(BJ)": 22.8, "CCSD(T)": 15.8, "ωB97M-V in C-PCM": 14.4}, {"member": "F⁻", "note": "Associative.", "ωB97M-V": 58.0, "PBE0-D3(BJ)": 59.6, "r²SCAN-D4": 51.2, "LC-ωPBE-D3(BJ)": 66.3, "CCSD(T)": 62.7, "ωB97M-V in C-PCM": 53.4}, {"member": "HF₂⁻", "note": "Associative.", "ωB97M-V": 31.8, "PBE0-D3(BJ)": 30.0, "r²SCAN-D4": 21.2, "LC-ωPBE-D3(BJ)": 35.5, "CCSD(T)": 43.2, "ωB97M-V in C-PCM": 32.4}, {"member": "H₃PO₄", "note": "Associative.", "ωB97M-V": 21.3, "PBE0-D3(BJ)": 23.6, "r²SCAN-D4": 21.5, "LC-ωPBE-D3(BJ)": 27.4, "ωB97M-V in C-PCM": 12.5}], "agreement": {"margin": 4.0, "all methods": {"on_each_member's_sign": {"agree": 7, "disagree": 0}, "on_each_pair's_order": {"agree": 14, "disagree": 2, "too_close_to_tell": 5}}, "PBE0-D3(BJ) against ωB97M-V": {"on_each_member's_sign": {"agree": 7, "disagree": 0}, "on_each_pair's_order": {"agree": 17, "disagree": 1, "too_close_to_tell": 3}, "mean_difference": 0.329, "mean_absolute_difference_as_percent_of_the_mean_size": 10.9, "mean_absolute_difference_in_changes_between_members_as_percent_of_their_mean_size": 30.0}, "r²SCAN-D4 against ωB97M-V": {"on_each_member's_sign": {"agree": 7, "disagree": 0}, "on_each_pair's_order": {"agree": 15, "disagree": 1, "too_close_to_tell": 5}, "mean_difference": -5.16, "mean_absolute_difference_as_percent_of_the_mean_size": 19.0, "mean_absolute_difference_in_changes_between_members_as_percent_of_their_mean_size": 51.3}, "LC-ωPBE-D3(BJ) against ωB97M-V": {"on_each_member's_sign": {"agree": 7, "disagree": 0}, "on_each_pair's_order": {"agree": 17, "disagree": 0, "too_close_to_tell": 4}, "mean_difference": 4.69, "mean_absolute_difference_as_percent_of_the_mean_size": 14.0, "mean_absolute_difference_in_changes_between_members_as_percent_of_their_mean_size": 19.9}, "ωB97M-V in C-PCM against ωB97M-V": {"on_each_member's_sign": {"agree": 7, "disagree": 0}, "on_each_pair's_order": {"agree": 18, "disagree": 0, "too_close_to_tell": 3}, "mean_difference": -1.71, "mean_absolute_difference_as_percent_of_the_mean_size": 7.0, "mean_absolute_difference_in_changes_between_members_as_percent_of_their_mean_size": 20.6}, "CCSD(T) against ωB97M-V": {"on_each_member's_sign": {"agree": 6, "disagree": 0}, "on_each_pair's_order": {"agree": 13, "disagree": 0, "too_close_to_tell": 2}, "mean_difference": 5.82, "mean_absolute_difference_as_percent_of_the_mean_size": 14.8, "mean_absolute_difference_in_changes_between_members_as_percent_of_their_mean_size": 23.0}}}, {"quantity": "the path's highest free energy above the separate reactants at 25 °C, in kJ/mol", "methods_and_checks": ["Each cluster is a free molecule, whose name gives the bond that breaks after a dash, or as atoms 1 and 2 of its SMILES, and one step's rate isn't a film's etch rate. The functionals' values are def2-TZVPD single points by PySCF 2.15.1, in SMD water unless another continuum is named, on B3LYP-D4's structures, which a learned potential proposed, and with B3LYP-D4's vibrations. Any CCSD(T) is Psi4 1.11's DLPNO, with MP2's correction to the basis limit and ωB97M-V's solvation. The separate reactants are the cluster alone, and the etchant with its waters, each at 1 mol/L but for water, which is pure. Every method's barrier is along the path whose top is the lowest found by ωB97M-V, though it may start from a minimum beside that path, and every method's highest free energy is on that same path, which needn't be the lowest by the other methods. These calculations missed their check against measurements. ωB97M-V's barriers are 13 kJ/mol (17%) off on average for molecules in water, and order 49 of 53 clearly different pairs rightly, but its differences are about as far off as the measured ones are large. Against films' etch rates it's 27 kJ/mol (30%) off for Si, Ge and their compounds, and 44 (54%) too low for metals' oxides. It orders only 24 of 35 clear pairs of films rightly, and wrongly makes nitride faster than silica in dilute HF, and Ge slower than Si in H₂O₂.", {"for": ["OH⁻", "H₃O⁺ (hydrolysis)"], "about": "Water's own path also runs in such a bath, so a barrier above water's doesn't mean that this etchant slows the step."}], "members": [{"member": "water", "ωB97M-V": 55.7, "PBE0-D3(BJ)": 47.7, "r²SCAN-D4": 34.7, "LC-ωPBE-D3(BJ)": 54.1, "CCSD(T)": 64.7, "ωB97M-V in C-PCM": 57.6}, {"member": "OH⁻", "ωB97M-V": 47.2, "PBE0-D3(BJ)": 48.0, "r²SCAN-D4": 44.6, "LC-ωPBE-D3(BJ)": 54.2, "CCSD(T)": 51.5, "ωB97M-V in C-PCM": 42.5}, {"member": "H₃O⁺ (hydrolysis)", "ωB97M-V": 5.5, "PBE0-D3(BJ)": 4.0, "r²SCAN-D4": -1.9, "LC-ωPBE-D3(BJ)": 8.3, "CCSD(T)": 9.9, "ωB97M-V in C-PCM": 0.6}, {"member": "HF", "ωB97M-V": 10.1, "PBE0-D3(BJ)": 13.1, "r²SCAN-D4": 0.4, "LC-ωPBE-D3(BJ)": 14.3, "CCSD(T)": 15.8, "ωB97M-V in C-PCM": 14.4}, {"member": "F⁻", "ωB97M-V": 58.0, "PBE0-D3(BJ)": 59.6, "r²SCAN-D4": 51.2, "LC-ωPBE-D3(BJ)": 66.3, "CCSD(T)": 62.7, "ωB97M-V in C-PCM": 53.4}, {"member": "HF₂⁻", "ωB97M-V": 31.8, "PBE0-D3(BJ)": 29.7, "r²SCAN-D4": 14.6, "LC-ωPBE-D3(BJ)": 35.5, "CCSD(T)": 43.2, "ωB97M-V in C-PCM": 32.4}, {"member": "H₃PO₄", "ωB97M-V": 3.0, "PBE0-D3(BJ)": -3.2, "r²SCAN-D4": -8.0, "LC-ωPBE-D3(BJ)": 2.0, "ωB97M-V in C-PCM": 1.6}], "agreement": {"margin": 4.0, "all methods": {"on_each_member's_sign": {"agree": 4, "disagree": 0, "too_close_to_tell": 3}, "on_each_pair's_order": {"agree": 17, "disagree": 2, "too_close_to_tell": 2}}, "PBE0-D3(BJ) against ωB97M-V": {"on_each_member's_sign": {"agree": 5, "disagree": 0, "too_close_to_tell": 2}, "on_each_pair's_order": {"agree": 18, "disagree": 0, "too_close_to_tell": 3}, "mean_difference": -1.77, "mean_absolute_difference_as_percent_of_the_mean_size": 11.0, "mean_absolute_difference_in_changes_between_members_as_percent_of_their_mean_size": 17.0}, "r²SCAN-D4 against ωB97M-V": {"on_each_member's_sign": {"agree": 4, "disagree": 0, "too_close_to_tell": 3}, "on_each_pair's_order": {"agree": 17, "disagree": 1, "too_close_to_tell": 3}, "mean_difference": -10.8, "mean_absolute_difference_as_percent_of_the_mean_size": 35.8, "mean_absolute_difference_in_changes_between_members_as_percent_of_their_mean_size": 26.3}, "LC-ωPBE-D3(BJ) against ωB97M-V": {"on_each_member's_sign": {"agree": 6, "disagree": 0, "too_close_to_tell": 1}, "on_each_pair's_order": {"agree": 18, "disagree": 0, "too_close_to_tell": 3}, "mean_difference": 3.34, "mean_absolute_difference_as_percent_of_the_mean_size": 13.5, "mean_absolute_difference_in_changes_between_members_as_percent_of_their_mean_size": 15.6}, "ωB97M-V in C-PCM against ωB97M-V": {"on_each_member's_sign": {"agree": 5, "disagree": 0, "too_close_to_tell": 2}, "on_each_pair's_order": {"agree": 19, "disagree": 0, "too_close_to_tell": 2}, "mean_difference": -1.26, "mean_absolute_difference_as_percent_of_the_mean_size": 10.6, "mean_absolute_difference_in_changes_between_members_as_percent_of_their_mean_size": 15.2}, "CCSD(T) against ωB97M-V": {"on_each_member's_sign": {"agree": 6, "disagree": 0}, "on_each_pair's_order": {"agree": 14, "disagree": 0, "too_close_to_tell": 1}, "mean_difference": 6.58, "mean_absolute_difference_as_percent_of_the_mean_size": 19.0, "mean_absolute_difference_in_changes_between_members_as_percent_of_their_mean_size": 12.1}}}, {"quantity": "the free energy of the whole reaction with the neutral reagent, between separate molecules with no explicit water at 25 °C, in kJ/mol", "methods_and_checks": ["Each cluster is a free molecule, whose name gives the bond that breaks after a dash, or as atoms 1 and 2 of its SMILES, and one step's rate isn't a film's etch rate. The functionals' values are def2-TZVPD single points by PySCF 2.15.1, in SMD water unless another continuum is named, on B3LYP-D4's structures, which a learned potential proposed, and with B3LYP-D4's vibrations. Any CCSD(T) is Psi4 1.11's DLPNO, with MP2's correction to the basis limit and ωB97M-V's solvation. The separate reactants are the cluster alone, and the etchant with its waters, each at 1 mol/L but for water, which is pure.", "Against eight measured equilibria, ωB97M-V's net reactions are 28 kJ/mol (109%) too favourable for the four in which HF replaces a borate's OH, and 6 (47%) off on average for the rest.", {"for": ["HF"], "about": "Against the NBS tables (Wagman et al., J. Phys. Chem. Ref. Data 11, Suppl. 2, 1982), ωB97M-V in SMD hydrates a lone HF 14 kJ/mol (43%) too weakly, and a water 4 kJ/mol (16%) too strongly, which by itself makes the side with HF too high."}], "members": [{"member": "water", "ωB97M-V": -44.4, "PBE0-D3(BJ)": -42.2, "r²SCAN-D4": -47.3, "LC-ωPBE-D3(BJ)": -41.1, "CCSD(T)": -44.9, "ωB97M-V in C-PCM": -50.0}, {"member": "HF", "ωB97M-V": -78.5, "PBE0-D3(BJ)": -75.1, "r²SCAN-D4": -83.5, "LC-ωPBE-D3(BJ)": -74.2, "CCSD(T)": -80.0, "ωB97M-V in C-PCM": -81.8}, {"member": "H₃PO₄", "ωB97M-V": -37.0, "PBE0-D3(BJ)": -35.3, "r²SCAN-D4": -38.9, "LC-ωPBE-D3(BJ)": -35.6, "CCSD(T)": -39.1, "ωB97M-V in C-PCM": -44.4}], "agreement": {"margin": 4.0, "all methods": {"on_each_member's_sign": {"agree": 3, "disagree": 0}, "on_each_pair's_order": {"agree": 3, "disagree": 0}}, "PBE0-D3(BJ) against ωB97M-V": {"on_each_member's_sign": {"agree": 3, "disagree": 0}, "on_each_pair's_order": {"agree": 3, "disagree": 0}, "mean_difference": 2.43, "mean_absolute_difference_as_percent_of_the_mean_size": 4.6, "mean_absolute_difference_in_changes_between_members_as_percent_of_their_mean_size": 4.1}, "r²SCAN-D4 against ωB97M-V": {"on_each_member's_sign": {"agree": 3, "disagree": 0}, "on_each_pair's_order": {"agree": 3, "disagree": 0}, "mean_difference": -3.27, "mean_absolute_difference_as_percent_of_the_mean_size": 6.1, "mean_absolute_difference_in_changes_between_members_as_percent_of_their_mean_size": 7.5}, "LC-ωPBE-D3(BJ) against ωB97M-V": {"on_each_member's_sign": {"agree": 3, "disagree": 0}, "on_each_pair's_order": {"agree": 3, "disagree": 0}, "mean_difference": 3.0, "mean_absolute_difference_as_percent_of_the_mean_size": 5.6, "mean_absolute_difference_in_changes_between_members_as_percent_of_their_mean_size": 7.0}, "CCSD(T) against ωB97M-V": {"on_each_member's_sign": {"agree": 3, "disagree": 0}, "on_each_pair's_order": {"agree": 3, "disagree": 0}, "mean_difference": -1.37, "mean_absolute_difference_as_percent_of_the_mean_size": 2.6, "mean_absolute_difference_in_changes_between_members_as_percent_of_their_mean_size": 3.9}, "ωB97M-V in C-PCM against ωB97M-V": {"on_each_member's_sign": {"agree": 3, "disagree": 0}, "on_each_pair's_order": {"agree": 3, "disagree": 0}, "mean_difference": -5.43, "mean_absolute_difference_as_percent_of_the_mean_size": 10.2, "mean_absolute_difference_in_changes_between_members_as_percent_of_their_mean_size": 9.9}}}]}